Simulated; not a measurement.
{"formula": "AgAuCr2Se4", "space_group": "P-6m2", "property": "orbital make-up of the electronic states", "method": {"name": "r²SCAN, with Löwdin's projections of the states", "program": "our DFT code", "known_error": "In our tests on 61 crystals, our DFT code and VASP agreed within 0.05 eV on a centre and 1 point on a share nine times in ten, but another choice of orbitals often changes a share by 10 to 60% of itself, and typically moves a centre by 0.1 eV, or by 0.3 for an early metal's d and 0.7 for a metal's p."}, "notes": ["Our DFT code projects the states on free atoms' orbitals, made orthogonal by Löwdin's method, and our own script averages over energy, so counts and shares are approximate.", "A shell's centre is the mean energy of the middle 80% of its filled states, over all its element's atoms, and its marks are the means around their 10% and 90% points. Its count includes its share of the bonds, so a formally empty shell has one too.", "Energies are from the valence-band top, and states are counted down to −12 eV, or −17 for Cr 3d and Se 4p. A shell may have gaps between its marks, so its centre is a mean and needn't be a level. Weight in a distant band can pull a mark far out, and the centre too.", "The shares of the highest filled and the lowest empty state are means over any states that are degenerate with them. Those within 0.3 eV can differ, since a flatter band nearby can outweigh that state.", "The rest of the states lies in shells that aren't named, such as most elements' outer s, or in no orbital, as between the atoms. Most metals' empty p shells aren't projected on, so their neighbours' counts and shares take in part of that weight.", "These states are calculated without spin–orbit coupling, which would split Au 5d and Se 4p.", "The remaining notes are on the crystal's structure and ground state.", "With spin–orbit coupling a gap in r²SCAN is usually too narrow, so it needn't be nearer the real one than the gap without.", "r²SCAN can choose the wrong magnetic order, or give one to a crystal that really has none."], "caution": "The crystal's structure or ground state is in some doubt; see the notes after the results.", "structure": {"cell": {"a": 3.72, "c": 15.119}, "sites": [["Ag", "1a", 0, 0, 0], ["Au", "1d", "1/3", "2/3", 0.5], ["Cr", "2i", "2/3", "1/3", 0.2526], ["Se", "2g", 0, 0, 0.1638], ["Se", "2h", "1/3", "2/3", 0.3403]], "relaxed_in": "r²SCAN", "starting_structure": "a calculated one from the Open Quantum Materials Database"}, "values": {"filled_shells": {"Ag 4d": {"electrons_per_atom": 9.8, "centre_eV": -4.13, "lower_mark_eV": -5.2, "upper_mark_eV": -3.0}, "Au 5d": {"electrons_per_atom": 9.6, "centre_eV": -3.2, "lower_mark_eV": -4.9, "upper_mark_eV": -1.9}, "Cr 3d": {"electrons_per_atom": 4.7, "centre_eV": -2.43, "lower_mark_eV": -5.1, "upper_mark_eV": -1.3}, "Se 4p": {"electrons_per_atom": 4.6, "centre_eV": -3.27, "lower_mark_eV": -5.6, "upper_mark_eV": -1.3}}, "shares_within_0.3_eV_of_the_valence_band_top_percent": {"Se 4p": 84, "Cr 3d": 7, "Au 5d": 5, "Ag 4d": 1, "the rest": 2}, "shares_within_0.3_eV_of_the_conduction_band_bottom_percent": {"Cr 3d": 52, "Se 4p": 20, "Au 5d": 1, "Ag 4d": 1, "the rest": 26}, "shares_of_the_highest_filled_state_percent": {"Se 4p": 90, "Au 5d": 6, "Ag 4d": 2, "the rest": 2}, "shares_of_the_lowest_empty_state_percent": {"Cr 3d": 57, "Se 4p": 12, "Au 5d": 2, "Ag 4d": 1, "the rest": 28}}, "ground_state": {"method": "r²SCAN", "program": "our DFT code", "energy_above_hull_meV_per_atom": 10, "magnetic_order": "antiferromagnetic"}, "notes_on_the_results": {"notes": ["The remaining notes are on the crystal's structure and ground state.", "Without a U, the gap in r²SCAN of a compound with moments on an open d shell can be several times too narrow."]}, "run_times": {"this_property": ["Our DFT code, r²SCAN single point with density of states (8 atoms, 243 k-points, 1,156-point k-mesh for the density of states, spin-polarised): 40 s on 16 vCPUs (AMD EPYC)."]}}